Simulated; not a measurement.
{"material": "amorphous SiO₂/largely crystalline HfO₂ with an oxide layer of 75% Be and 25% Ti", "family": "dipole layers between amorphous silica and largely crystalline hafnia", "design": {"dopant": "Ti", "codopant": "Be", "share": 75}, "added_cations_1e14_per_cm2": {"Be": 5.44, "Ti": 1.81}, "method": "Learned potentials made this structure. NEP89 quenched the two films, and PET-MAD relaxed them, and then, with every mass set to 25 u, melted the middle of the stack at 5000 K, held it at 3200 K for 4.5 ps, cooled it to 1400 K in 9 ps and then to 100 K, and relaxed it. r²SCAN at 500 eV (PAW, Γ point, dipole correction) then relaxed it for up to 12 steps, towards 0.12 eV/Å. Atoms tagged 0 stayed where the potentials put them, and those tagged 2 moved as one body. The undoped stacks' and crystalline oxides' values were calculated beforehand in the DFT code, with the same PAW files. A threshold shift is the vacuum step of a blank, which is the same stack with a layer of HfO₂, less this stack's.", "check_against_measurements": "This method missed its check: for six elements, differences between mean shifts were 0.32 V off, where 0.25 was allowed and predicting no change gives 0.44. That supports a large change's direction, and not its size. The other quantities are unchecked. No measured shift was compared for Be. Measured with Ti alone, in other stacks: about +0.25 V for 1 nm of its oxide (Maeng et al., Applied Physics Letters 96, 082905, 2010).", "limits": "There is no silicon channel, gate metal or fixed charge, and the layer was put at the interface by hand. The potentials have no explicit long-range electrostatics. PET-MAD's energies favour large dipoles more than r²SCAN's do, so it probably exaggerates differences between layers. The slab's free faces can set its gap. The melt's height is fixed by an assumed volume for each oxide, which the added thickness mostly repeats.", "note": "This is one small glass. Its step scatters from glass to glass by 0.6 to 1.2 V, depending on the layer, so only the mean of many is a prediction. A state's shares are as the DFT code divides it among the atoms, and another division would give other shares.", "zero_of_the_shifts": "The blank only adds HfO₂ to HfO₂, which should shift nothing, yet its vacuum step lies 0.26 ± 0.05 V from that of the stack with no layer, for an unknown cause. So the zero of these shifts is unsure by about that much, and those from the blank were mostly more negative than the measured ones.", "threshold_shift_of_all_cells_V": {"mean": 0.125, "standard_error": 0.074, "cells": 128, "mean_from_the_stack_with_no_layer": 0.389}, "r2SCAN": {"vacuum_step_hafnia_less_silica_eV": -3.226, "slab_gap_eV": 1.172, "highest_filled_state_shares": {"Si": 0.03, "O": 0.95, "Hf": 0.0, "Be": 0.02, "Ti": 0.0}, "lowest_empty_state_shares": {"Si": 0.0, "O": 0.24, "Hf": 0.05, "Be": 0.0, "Ti": 0.71}, "threshold_shift_V": 1.808, "largest_force_left_eV_per_angstrom": 0.069, "dopants": {"Be": {"effective_coordination_number": 2.98, "oxygen_bond_angstrom": 1.536, "share_of_its_oxygens_on_Si": 0.8, "share_of_its_oxygens_on_Hf": 0.33}, "Ti": {"effective_coordination_number": 4.62, "oxygen_bond_angstrom": 1.906, "share_of_its_oxygens_on_Si": 0.0, "share_of_its_oxygens_on_Hf": 1.0}}, "Si_O_Si_bridges": 36, "oxygens_on_one_Si": 24, "O_O_bonds": 0}, "structure_from_the_learned_potentials": {"cell_angstrom": [10.5, 10.5, 28.0], "elements": "Si O O Si Si Si Si O O Si Si O Si O O O O O O Si O O Si O O O O Si O Si O Si O O O O O O Si O O O Si O Si O Si Si O Si O Si Si O O Si O O O O O O O Si O Si O O O O O O O O O Hf Hf Hf O O O Hf O Hf O Hf O Hf Hf Hf O O O Hf O O Hf Hf O O Hf Hf O O O Hf O O Hf O O Hf O O O O O Hf Hf O O Hf O O Hf O O Hf Hf O O O O O O O O O O O Hf O O O Be O O Be Be O Ti O Be O O O O Be O Be Ti O", "tags": "000110000011010101110110011001011111011101001111100011011110010010101010121212222212222122112112112121211122111211212122112212222111211211211122111111111111111111", "positions_angstrom": [[0.76, 0.581, 5.923], [4.452, 4.374, 8.089], [8.65, 3.185, 6.812], [0.644, 4.773, 12.775], [8.276, 6.799, 10.671], [4.683, 7.5, 6.623], [5.706, 1.906, 6.016], [0.191, 9.733, 6.63], [2.17, 0.05, 5.271], [8.631, 1.666, 6.223], [4.505, 7.265, 12.907], [3.267, 7.581, 13.976], [9.533, 9.768, 7.773], [2.385, 4.85, 18.679], [4.379, 6.017, 6.01], [9.699, 7.472, 10.195], [1.183, 1.844, 6.849], [0.774, 1.901, 15.732], [5.801, 4.32, 11.642], [8.975, 2.484, 13.536], [5.341, 3.475, 5.751], [5.196, 10.205, 9.802], [6.177, 3.292, 12.756], [3.704, 10.429, 7.526], [3.813, 7.754, 7.979], [3.324, 8.526, 10.381], [0.912, 8.937, 11.471], [9.352, 4.511, 7.416], [2.787, 3.875, 6.112], [8.509, 6.63, 15.726], [4.206, 8.718, 5.632], [5.943, 10.034, 15.29], [10.01, 9.97, 9.322], [7.693, 2.72, 12.608], [0.377, 6.319, 13.223], [3.575, 0.158, 12.03], [7.197, 1.58, 5.473], [5.824, 6.774, 13.773], [3.593, 3.406, 9.134], [7.292, 6.856, 9.336], [8.646, 0.603, 7.466], [3.392, 4.103, 10.579], [1.56, 3.396, 7.06], [2.054, 3.38, 8.605], [2.731, 7.623, 9.162], [6.066, 3.856, 14.289], [0.23, 8.684, 10.011], [4.027, 1.06, 13.304], [1.328, 8.368, 8.856], [7.62, 7.162, 7.771], [9.89, 1.242, 5.23], [4.726, 0.668, 8.556], [4.333, 9.546, 11.058], [5.142, 2.036, 12.755], [8.622, 8.436, 7.768], [8.886, 10.177, 14.263], [5.067, 8.645, 12.203], [3.99, 1.87, 9.394], [8.681, 5.354, 11.231], [9.582, 4.357, 9.012], [0.354, 4.46, 6.781], [9.766, 8.947, 13.747], [4.675, 0.869, 5.296], [4.265, 4.461, 6.465], [9.274, 10.377, 15.852], [3.661, 10.243, 5.901], [2.351, 6.141, 9.502], [8.454, 5.859, 7.187], [7.638, 7.655, 11.858], [5.608, 1.663, 7.633], [10.121, 3.58, 13.284], [6.298, 7.531, 6.884], [7.848, 7.643, 14.661], [6.532, 1.575, 22.768], [0.19, 8.706, 19.142], [5.094, 1.574, 21.242], [3.352, 7.86, 16.043], [10.35, 5.07, 21.238], [6.207, 10.323, 20.955], [8.977, 5.068, 22.706], [3.681, 6.83, 20.762], [10.344, 1.574, 21.239], [1.95, 7.72, 17.533], [5.092, 8.575, 21.247], [3.679, 10.327, 20.759], [7.68, 10.322, 22.34], [8.939, 3.314, 20.754], [0.945, 5.906, 17.608], [7.682, 6.822, 22.34], [7.683, 3.319, 22.338], [0.744, 4.652, 11.153], [5.43, 8.501, 15.651], [3.721, 8.579, 22.72], [7.255, 4.032, 15.779], [2.746, 5.543, 16.137], [8.932, 6.824, 20.755], [2.066, 9.689, 18.707], [9.536, 9.156, 17.582], [1.28, 8.574, 22.767], [7.742, 8.408, 18.229], [2.43, 6.824, 22.344], [6.623, 3.534, 18.805], [6.216, 3.322, 20.946], [8.727, 5.192, 15.115], [0.8, 10.422, 17.371], [1.87, 3.634, 15.347], [0.966, 3.322, 20.947], [6.538, 5.07, 22.767], [9.582, 1.783, 16.934], [0.269, 2.428, 18.505], [9.713, 7.218, 16.656], [2.432, 3.322, 22.341], [8.531, 2.522, 15.146], [3.326, 9.779, 17.049], [0.959, 6.824, 20.954], [5.385, 8.704, 19.113], [0.957, 10.325, 20.953], [6.179, 6.928, 18.444], [2.428, 10.325, 22.344], [8.973, 8.574, 22.71], [4.611, 0.141, 14.57], [6.674, 10.313, 18.616], [3.723, 1.574, 22.716], [3.688, 3.32, 20.758], [0.981, 8.182, 13.246], [6.208, 6.825, 20.956], [1.286, 5.071, 22.767], [10.344, 8.575, 21.24], [5.099, 5.071, 21.243], [7.225, 10.152, 14.29], [5.114, 5.065, 19.144], [2.975, 3.055, 17.064], [8.929, 10.325, 20.753], [10.197, 5.446, 19.09], [7.541, 5.456, 18.942], [6.533, 8.573, 22.77], [2.011, 4.361, 13.542], [8.078, 3.09, 17.52], [1.28, 1.577, 22.768], [5.902, 1.634, 19.144], [2.181, 0.404, 15.745], [5.6, 3.899, 17.079], [3.726, 5.073, 22.712], [8.973, 1.569, 22.713], [9.777, 4.723, 10.408], [0.418, 4.459, 16.388], [3.941, 6.209, 11.899], [6.318, 7.292, 15.189], [8.841, 6.053, 19.372], [6.996, 6.35, 16.476], [3.894, 4.834, 17.512], [1.751, 9.216, 14.943], [7.239, 7.311, 13.201], [2.798, 1.691, 14.204], [9.43, 0.938, 13.386], [8.618, 0.41, 18.2], [2.518, 1.176, 18.986], [2.061, 4.971, 10.346], [6.233, 0.178, 16.738], [4.456, 4.908, 11.376], [1.981, 2.837, 18.795], [4.558, 6.672, 17.265]]}, "structure_after_r2SCAN": {"cell_angstrom": [10.5, 10.5, 28.0], "elements": "Si O O Si Si Si Si O O Si Si O Si O O O O O O Si O O Si O O O O Si O Si O Si O O O O O O Si O O O Si O Si O Si Si O Si O Si Si O O Si O O O O O O O Si O Si O O O O O O O O O Hf Hf Hf O O O Hf O Hf O Hf O Hf Hf Hf O O O Hf O O Hf Hf O O Hf Hf O O O Hf O O Hf O O Hf O O O O O Hf Hf O O Hf O O Hf O O Hf Hf O O O O O O O O O O O Hf O O O Be O O Be Be O Ti O Be O O O O Be O Be Ti O", "tags": "000110000011010101110110011001011111011101001111100011011110010010101010121212222212222122112112112121211122111211212122112212222111211211211122111111111111111111", "positions_angstrom": [[0.76, 0.581, 5.923], [4.452, 4.374, 8.089], [8.65, 3.185, 6.812], [0.731, 4.907, 12.712], [8.338, 6.852, 10.653], [4.683, 7.5, 6.623], [5.706, 1.906, 6.016], [0.191, 9.733, 6.63], [2.17, 0.05, 5.271], [8.631, 1.666, 6.223], [4.616, 7.327, 12.861], [3.374, 7.658, 13.924], [9.533, 9.768, 7.773], [2.511, 5.019, 18.575], [4.379, 6.017, 6.01], [9.774, 7.488, 10.164], [1.183, 1.844, 6.849], [0.906, 2.049, 15.636], [5.892, 4.349, 11.476], [9.109, 2.598, 13.45], [5.341, 3.475, 5.751], [5.245, 10.222, 9.788], [6.328, 3.368, 12.606], [3.704, 10.429, 7.526], [3.813, 7.754, 7.979], [3.362, 8.554, 10.408], [0.951, 9.038, 11.428], [9.352, 4.511, 7.416], [2.787, 3.875, 6.112], [8.629, 6.771, 15.641], [4.206, 8.718, 5.632], [6.065, 10.19, 15.202], [10.003, 9.997, 9.316], [7.864, 2.841, 12.484], [0.47, 6.45, 13.174], [3.642, 0.23, 12.006], [7.197, 1.58, 5.473], [5.936, 6.877, 13.755], [3.601, 3.396, 9.121], [7.321, 6.864, 9.347], [8.646, 0.603, 7.466], [3.424, 4.131, 10.554], [1.56, 3.396, 7.06], [2.054, 3.38, 8.605], [2.757, 7.666, 9.173], [6.218, 3.958, 14.136], [0.262, 8.733, 9.976], [4.154, 1.184, 13.211], [1.383, 8.447, 8.848], [7.62, 7.162, 7.771], [9.89, 1.242, 5.23], [4.726, 0.668, 8.556], [4.382, 9.592, 11.039], [5.34, 2.066, 12.654], [8.622, 8.436, 7.768], [9.008, 10.305, 14.184], [5.152, 8.725, 12.188], [3.981, 1.86, 9.402], [8.743, 5.423, 11.258], [9.582, 4.357, 9.012], [0.354, 4.46, 6.781], [9.893, 9.06, 13.72], [4.675, 0.869, 5.296], [4.265, 4.461, 6.465], [9.391, 10.533, 15.77], [3.661, 10.243, 5.901], [2.346, 6.203, 9.544], [8.454, 5.859, 7.187], [7.73, 7.764, 11.816], [5.608, 1.663, 7.633], [10.278, 3.692, 13.306], [6.298, 7.531, 6.884], [7.953, 7.807, 14.613], [6.704, 1.77, 22.669], [0.334, 8.887, 19.05], [5.266, 1.768, 21.143], [3.488, 8.016, 15.949], [10.521, 5.264, 21.139], [6.378, 10.517, 20.856], [9.148, 5.263, 22.607], [3.852, 7.024, 20.664], [10.516, 1.768, 21.14], [2.052, 7.889, 17.408], [5.263, 8.77, 21.149], [3.85, 10.522, 20.661], [7.851, 10.517, 22.241], [9.11, 3.508, 20.656], [1.066, 6.067, 17.488], [7.854, 7.016, 22.241], [7.854, 3.513, 22.239], [0.773, 4.701, 11.109], [5.567, 8.66, 15.587], [3.892, 8.774, 22.621], [7.359, 4.171, 15.647], [2.874, 5.7, 16.049], [9.104, 7.018, 20.657], [2.195, 9.86, 18.58], [9.677, 9.319, 17.482], [1.452, 8.769, 22.668], [7.885, 8.579, 18.132], [2.601, 7.018, 22.246], [6.76, 3.712, 18.683], [6.387, 3.517, 20.848], [8.831, 5.34, 15.006], [0.939, 10.59, 17.261], [1.976, 3.78, 15.226], [1.137, 3.516, 20.848], [6.709, 5.264, 22.669], [9.713, 1.949, 16.826], [0.385, 2.577, 18.43], [9.836, 7.356, 16.571], [2.603, 3.516, 22.242], [8.631, 2.649, 15.052], [3.464, 9.936, 16.964], [1.13, 7.018, 20.855], [5.539, 8.885, 19.019], [1.128, 10.519, 20.855], [6.318, 7.101, 18.35], [2.599, 10.519, 22.245], [9.144, 8.768, 22.612], [4.712, 0.292, 14.518], [6.817, 10.494, 18.505], [3.894, 1.769, 22.617], [3.859, 3.515, 20.66], [1.096, 8.305, 13.178], [6.379, 7.019, 20.858], [1.457, 5.266, 22.668], [10.515, 8.769, 21.141], [5.27, 5.266, 21.144], [7.345, 10.3, 14.2], [5.256, 5.238, 19.041], [3.097, 3.215, 16.961], [9.1, 10.519, 20.654], [10.349, 5.634, 19.002], [7.687, 5.633, 18.89], [6.704, 8.767, 22.671], [2.134, 4.547, 13.45], [8.217, 3.272, 17.417], [1.452, 1.772, 22.67], [6.057, 1.816, 19.057], [2.355, 0.578, 15.643], [5.724, 4.055, 16.964], [3.898, 5.267, 22.613], [9.144, 1.763, 22.614], [9.793, 4.766, 10.388], [0.542, 4.604, 16.304], [4.096, 6.248, 11.865], [6.437, 7.441, 15.138], [8.992, 6.242, 19.28], [7.123, 6.491, 16.41], [4.02, 5.0, 17.41], [1.916, 9.416, 14.818], [7.332, 7.452, 13.16], [2.95, 1.883, 14.104], [9.565, 1.055, 13.306], [8.76, 0.574, 18.106], [2.653, 1.354, 18.881], [2.077, 4.963, 10.272], [6.372, 0.363, 16.636], [4.536, 4.95, 11.276], [2.098, 3.009, 18.666], [4.676, 6.843, 17.197]]}, "run_times": ["melt and quench of 2 cells with the learned potential PET-MAD, 64 runs (162 atoms): 3,351 to 7,059 s each on 4 vCPUs (AMD EPYC).", "r²SCAN relaxation, 128 runs (162 atoms): 124 to 1,234 s each on 16 vCPUs (AMD EPYC, Intel Xeon).", "HSE06 single point, 4 runs (162 atoms): 381 to 1,154 s each on 16 vCPUs (AMD EPYC, Intel Xeon)."]}